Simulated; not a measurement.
{"what": "Modifying a surface, as before an etch: added HCl, on a rearranged form of bare monoclinic HfO₂(001)", "coverage": "3 HCl molecules in the cell, which is 2.8 per nm², or 3/4 for each (1×1) cell of the unreconstructed face", "series": "The coverage changes, through 1, 3, 6, 9 and 12 in the cell.", "method": "Plane-wave PAW DFT in our DFT code, with a smooth cutoff centred on 570 eV, a Γ-centred 2×2 mesh, a dipole correction, and Gaussian smearing of 0.02 eV, extrapolated to zero. Slabs and gases were relaxed in r²SCAN+rVV10. RPBE, rev-vdW-DF2 and HSE06 are single points on the r²SCAN+rVV10 structures and lattice, and of those only rev-vdW-DF2 has dispersion. The cell keeps the untreated lattice, so a modified layer can be strained. Energies have no zero-point, thermal or spin–orbit terms, and none is a barrier. Each slab's energy had a search for lower electronic states, spin-polarised ones included (a lighter one in HSE06). Each gas is the lowest of a few shapes, in each functional's own lowest spin, which needn't be the measured ground state.", "starting_surface": "Hf₃₂O₆₄, over 105.5 Å². The slab was cut from the bulk crystal, with 4 trilayers, of which the lowest is held. Its back is bare and relaxed. All that, and any count in its name, describes the surface as it was first made. A further search with nothing added, on learned potentials and then in DFT, found a rearranged form, which is the start here. Its energy against the first, in eV a cell, is -0.35 in r²SCAN+rVV10, -0.07 in RPBE and -0.15 in rev-vdW-DF2. Back bonds broken: 2 Hf–O. New ones: 2 Hf–O. A real surface needn't have this form.", "search": "Basin hopping with short anneals, on the learned potentials PET-MAD-XS and PET-MAD-S (1.6), which have no spin, tried 5,717 structures, with the added atoms on the surface, in its bonds and beneath it. The lowest from a search that began on the surface as it was first made was a start and a candidate too. The lowest structures on like materials and with other added elements were also tried here, first on a learned potential. The structure shown was missed by this coverage's own search, and made from the lowest on a material with other elements of the same groups. The surface's own atoms could move, but none was added or lost. A structure didn't count if a molecule had come off (but for a hydride that hydrogen bonds hold), if two like added atoms had bonded, if one lay among the held atoms, or if it stood over 6 Å above the starting top. DFT calculated 18 of them and relaxed 14, with PET-MAD-S choosing the optimiser's steps. The lowest in this cell needn't be the real surface's form, nor one that it can reach.", "known_errors": "This surface's values haven't been checked against measurements. On elemental metals, r²SCAN+rVV10 overbound 14 measured adatoms by a mean 12% of their bonds (0.41 eV), and RPBE erred by 5%. Against nine measured enthalpies of reactions among main-group gases, the bare electronic energies were off by a mean 2% (0.16 eV) in r²SCAN+rVV10, 8% in RPBE, 5% in rev-vdW-DF2 and 2% in HSE06. Against four of tungsten's fluorides, which also lack spin–orbit coupling, r²SCAN+rVV10 overbound by a mean 7% (0.9 eV). Removal energies haven't been checked against measurements, and aren't etch rates. They can jump by several eV between coverages, with how well the hole heals. Of about 1,600 whose remaining atoms another calculation also reached, a fifth were over 10% lower with the rest in its lowest known form. RPBE's removal energies can be far below the others'. In one test each on Si, TiN and HfO₂, relaxing the slabs in RPBE at its own volume raised them by 1, 5 and 19% (up to 0.65 eV), which closed under a fifth of that difference. A second search, twice as hard and from another seed, ended over 0.05 eV a cell above or below the first in 3 of 78 plain overlayers, and in 33 of 76 rebuilt layers. Those 33 differed by a median 3% of the mean reaction energy (0.04 eV), and four by over 10%. On the same structures and one k-point, VASP differed from our DFT code by a mean 0.7% in both 173 reaction energies (0.01 eV) and 100 removal energies (0.03 eV). Lower structures can still have been missed. A rebuilt layer's shift of levels depends on the structure that its search ended in, which all the methods share. In 76 such layers a second search moved it by a mean 22% (0.24 eV) in r²SCAN+rVV10, and by up to 2 eV, with a change of sign. It moved 78 plain overlayers' shifts by a mean 4%, and seven of those by 0.05 to 0.5 eV.", "lowest_structure_in_r²SCAN+rVV10": "Back bonds broken in the cell: 1. Added atoms that lie beneath a neighbour, other than H on N, O or a halogen: 0. Still whole: 0 of the 3 HCl. New bonds among the surface's own atoms: 1 Hf–O.", "reaction_energies_eV (negative is downhill)": [{"reaction": "HCl(g) → HCl(surface, split or whole)", "mean_from_the_starting_surface": {"r²SCAN+rVV10": -2.21, "RPBE": -1.26, "rev-vdW-DF2": -1.94, "HSE06": -1.83}, "methods_on_its_sign": "they agree", "mean_from_1_to_3_in_the_cell": {"r²SCAN+rVV10": -1.86, "RPBE": -0.92, "rev-vdW-DF2": -1.6, "HSE06": -1.49}}], "taking_off_an_atom": {"about": "The energy to take one atom of the surface into the gas, alone or with ligands from within 5 Å. PET-MAD-S ranked up to 12 unlike atoms that have enough within that reach, mostly with only their own and the nearest others, and DFT relaxed what the easiest of those left behind. That had no further search, so each value is an upper bound on its reaction's energy in this cell. A lone atom was taken from a modified site. Bonds and moves are net changes, since a like atom can drop into the hole. Only these products were tried.", "from_this_surface": [{"leaves_as": "H₂O(g)", "its_unpaired_electrons_in_r²SCAN+rVV10": 0, "energy_eV": {"r²SCAN+rVV10": 2.15, "RPBE": 1.24, "rev-vdW-DF2": 1.92, "HSE06": 1.8}, "methods_on_the_sign": "they agree", "bonds_cut": {"Hf–O": 2, "O–H": 2}, "net_bonds_gained_by_the_rest": {"Hf–O": 1}, "its_ligands": "It had none of its 2 ligands, and took 2 from other atoms.", "atoms_tried": 12, "largest_move_of_the_rest_Å": 2.87}]}, "the_modified_layer": {"about": "All in r²SCAN+rVV10, as means over each group. For the surface's own atoms, two numbers are the values before and after the modification. Bonds are judged by distance. A back bond joins two of the starting surface's atoms, other than H and terminal groups, and counts as broken once it's 25% longer or another atom has gone into it. ICOHP (more negative for a stronger covalent bond, and not a bond energy) and the bond order ICOBI come from our DFT code's own, still provisional projection, and compare only between bonds of the same elements. Bader's charges are left out where their basins are in doubt. Löwdin's depend on the projection, and show only trends.", "added_atoms": [{"atoms": "2 Cl, bonded to 2 Hf", "height_over_those_Å": 1.74, "Bader_charge_e": -0.7, "Löwdin_charge_e": -0.32, "Cl–Hf": {"length_Å": 2.621, "range_Å": [2.56, 2.66], "ICOHP_eV": -3.19, "ICOBI": 0.47}}, {"atoms": "1 Cl, bonded to 1 Hf", "height_over_those_Å": 1.96, "Bader_charge_e": -0.69, "Löwdin_charge_e": -0.37, "Cl–Hf": {"length_Å": 2.456, "ICOHP_eV": -4.61, "ICOBI": 0.72}}, {"atoms": "3 H, bonded to 1 O", "height_over_those_Å": 0.57, "Bader_charge_e": 0.63, "Löwdin_charge_e": 0.4, "H–O": {"length_Å": 0.975, "ICOHP_eV": -9.18, "ICOBI": 0.73}}], "lowest_and_highest_added_atom_over_the_starting_top_Å": [0.06, 1.17], "mean_distance_to_the_nearest_like_added_atom_Å": {"H": 3.65, "Cl": 3.52}, "the_surface's_atoms": [{"atoms": "5 Hf, bonded to 1 Cl of the added atoms", "rise_Å": 0.03, "Bader_charge_e": [2.65, 2.67], "change_of_Löwdin_charge_e": -0.04, "back_bonds_an_atom": {"before": 5.4, "kept": 5.2, "broken": 0.2}, "kept_back_bonds": {"to": "O", "length_Å": [2.086, 2.114], "ICOHP_eV": [-5.29, -4.94], "ICOBI": [0.669, 0.619]}}, {"atoms": "3 O, bonded to 1 H of the added atoms", "rise_Å": 0.15, "Bader_charge_e": [-1.28, -1.32], "change_of_Löwdin_charge_e": -0.02, "back_bonds_an_atom": {"before": 2.0, "kept": 2.0}, "kept_back_bonds": {"to": "Hf", "length_Å": [1.975, 2.138], "ICOHP_eV": [-6.96, -4.52], "ICOBI": [0.925, 0.542]}}], "broken_back_bonds_in_the_cell": 1}, "levels_eV": {"about": "The edges are the highest filled and lowest empty levels on the mesh, from the vacuum over the top face. The whole slab's are often states of its untreated back, so the upper half's take only levels with a third or more of their weight above about the starting slab's middle, and can jump by 1 eV or more as a level crosses that share. They are a thin slab's, which may be surface states, and aren't the bulk's ionisation energy or electron affinity.", "edges": {"r²SCAN+rVV10": {"before": {"whole_slab": [-7.71, -3.46], "upper_half": [-8.09, -3.24]}, "after": {"whole_slab": [-7.61, -3.37], "upper_half": [-7.89, -3.01]}}, "HSE06": {"before": {"whole_slab": [-8.45, -3.1], "upper_half": [-8.83, -2.92]}, "after": {"whole_slab": [-8.36, -3.01], "upper_half": [-8.55, -2.61]}}}, "rise_of_the_vacuum_level_over_the_held_atoms'_potential": {"r²SCAN+rVV10": -0.09, "RPBE": -0.04, "rev-vdW-DF2": -0.11, "HSE06": -0.08}}, "other_structures": {"others_that_r²SCAN+rVV10_relaxed_to_within_0.01_to_0.2_eV_a_cell": 4, "some_with_other_sites_or_bonds (which needn't be the next lowest)": [{"r²SCAN+rVV10_energy_above_this_one_eV_a_cell": 0.07, "added_atoms": "3 H bonded to 1 O; 2 Cl bonded to 2 Hf; 1 Cl bonded to 1 Hf. Broken bonds of the surface's own: 0."}, {"r²SCAN+rVV10_energy_above_this_one_eV_a_cell": 0.1, "added_atoms": "3 H bonded to 1 O; 2 Cl bonded to 2 Hf; 1 Cl bonded to 1 Hf. Broken bonds of the surface's own: 2. New ones: 2."}]}, "structure": {"about": "Relaxed in r²SCAN+rVV10, in Cartesian Å, and without its 56 deepest atoms.", "cell": [[10.179, 0.0, 0.0], [0.0, 10.368, 0.0], [0.0, 0.0, 29.0]], "added": ["Cl 0.04 5.68 13.20", "H 8.22 3.57 13.08", "Cl 0.23 1.97 12.75", "H 1.70 4.55 12.59", "Cl 3.05 7.15 12.54", "H 6.82 0.44 12.09"], "others": ["O 8.06 3.82 12.17", "O 7.55 6.85 12.01", "O 7.52 1.12 11.95", "O 2.32 4.18 11.93", "O 3.05 1.18 11.87", "O 5.66 9.43 11.77", "O 0.33 9.25 11.67", "O 5.43 4.08 11.53", "Hf 8.75 5.58 11.24", "Hf 9.24 0.28 11.06", "Hf 3.95 5.19 11.02", "Hf 4.23 0.06 10.83", "Hf 1.94 2.42 10.81", "Hf 6.61 8.02 10.74", "Hf 6.82 2.87 10.74", "Hf 1.44 7.99 10.74", "O 5.10 6.75 10.31", "O 0.01 6.69 10.29", "O 5.38 1.51 10.15", "O 0.38 1.28 10.03", "O 8.20 9.20 9.93", "O 3.08 9.01 9.86", "O 8.29 4.08 9.75", "O 3.33 3.75 9.70", "O 2.74 6.35 9.46", "O 8.06 1.39 9.38", "O 7.78 6.58 9.37", "O 2.95 1.22 9.27", "O 0.85 3.63 9.17", "O 5.74 8.96 8.99", "O 0.75 8.79 8.94", "O 5.98 3.62 8.90", "Hf 4.24 7.53 8.51", "Hf 9.37 7.52 8.46", "Hf 9.52 2.45 8.44", "Hf 4.41 2.41 8.38", "Hf 7.17 10.21 8.15", "Hf 2.03 4.89 8.15", "Hf 7.18 5.00 8.09", "Hf 2.01 10.15 8.08"]}, "run_times": ["r²SCAN+rVV10 relaxation of the starting surface in our DFT code, with other functionals' single points, 2 runs (96 atoms): 621 to 896 s each on 16 vCPUs (AMD EPYC).", "r²SCAN+rVV10 relaxations of a gas in our DFT code, with other functionals' single points, 2 runs (2 to 3 atoms): 291 to 800 s each on 8 vCPUs (AMD EPYC).", "relaxations with the treatment undone, on the learned potential PET-MAD-S (1.6): 47 s on 16 vCPUs (AMD EPYC 9755).", "HSE06 single points in our DFT code, from r²SCAN+rVV10's states (96 atoms): 2,019 s on 32 vCPUs (Intel Xeon).", "basin hopping on the learned potentials PET-MAD-XS and PET-MAD-S (1.6), 2 runs (102 atoms): 1,179 to 1,313 s each on 16 vCPUs (AMD EPYC).", "r²SCAN+rVV10 relaxations of a coverage's candidates in our DFT code, with other functionals' single points, 2 runs (102 atoms): 1,236 to 7,681 s each on 16 vCPUs (Intel Xeon, Intel Xeon 6975P-C).", "relaxations with a learned potential, and not DFT, 3 runs (102 atoms): 1 to 2 s each on one shared H100.", "r²SCAN+rVV10 relaxations of the surfaces that products leave behind, in our DFT code, with other functionals' single points (99 atoms): 1,478 s on 16 vCPUs (Intel Xeon 6975P-C).", "HSE06 single points in our DFT code, from r²SCAN+rVV10's states (99 atoms): 100 s on one H100."]}